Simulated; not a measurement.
{"formula": "V12FePt3", "space_group": "Pmmm", "property": "altermagnetism and spin splitting", "method": {"name": "r²SCAN", "program": "dft", "known_error": "Its classing of a given order agreed with a second analysis for all 137 antiferromagnets in our tests, so it is as sure as the calculated order and structure."}, "notes": ["The values leave out spin–orbit coupling.", "The remaining notes are on the crystal's structure and ground state.", "r²SCAN puts the magnetic metals Cr, Fe and Co too low in energy beside many of their compounds, so one that has been made can seem unstable, most of all where that element is among its competing phases.", "r²SCAN can give a metal moments that are too large, or that the real one lacks, and can choose the wrong order."], "structure": {"cell": {"a": 4.753, "b": 4.759, "c": 9.516}, "sites": [["V", "2m", 0, 0.255, 0], ["V", "2n", 0, 0.2512, 0.5], ["V", "2s", 0.5, 0, 0.1211], ["V", "2s", 0.5, 0, 0.3738], ["V", "4x", 0.2529, 0.5, 0.244], ["Fe", "1f", 0.5, 0.5, 0], ["Pt", "1h", 0.5, 0.5, 0.5], ["Pt", "2q", 0, 0, 0.2492]], "relaxed_in": "r²SCAN", "starting_structure": "a guess, made by putting other elements into another crystal's structure, and relaxing or resizing it with learned potentials"}, "values": {"is_altermagnet": false, "largest_spin_moment_within_a_sphere_μB": 1.93}, "ground_state": {"method": "r²SCAN", "program": "dft", "energy_above_hull_meV_per_atom": 20, "magnetic_order": "antiferromagnetic"}, "notes_on_the_results": {"notes": ["In the calculated order, spins are opposed in all of the V4–V4 pairs at 2.40 Å. An element's sites are numbered as they come in the structure. The real crystal's pattern can be another.", "It isn't an altermagnet, since a translation takes one spin's atoms to the other's, which makes the two spins' bands the same at every k-point. None of the orders that were searched is one."]}}